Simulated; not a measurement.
{"material": "amorphous SnO₂", "defect": "Si in place of Sn", "method": "These results are calculated by density functional theory, in the hybrid HSE06 unless a key names another functional. The film is modelled by 6 periodic cells, with no surface, which were chosen from 8 for a low energy and a wide gap. First the learned potential PET-MAD-S 1.6 quenched them from the melt at about 60 K/ps, with springs to keep hot anions from pairing. r²SCAN then aged each by keeping whichever of over 100 local disturbances lowered it, and r²SCAN+rVV10 relaxed it to zero stress. Plain r²SCAN then relaxed its atoms once more. Each site is a random Sn atom of a cell. The film only relaxes about the defect, and isn't melted or annealed with it, so an impurity that was there during growth may be bonded otherwise. Our plane-wave PAW DFT code relaxed each charge at fixed volume and spin, first in r²SCAN (500 eV) from distorted starts and from the neighbouring charges' structures, and then in HSE06 (450 eV) from the best of those, at the k-point (¼, ¼, ¼), with Γ too for the band edges. Spin–orbit coupling and zero-point motion are left out. Charged cells have Kumagai and Oba's correction, and vertical levels that of Gake et al., both in our own code, with the film's dielectric constants from perturbation theory in r²SCAN, at Γ in one to three of its cells.", "known_error": "In our tests, mostly on vacancies, H and main-group guests in oxides and nitrides, a site's thermodynamic level in HSE06 moved by 0.05 eV in VASP at the same structures (root mean square), by 0.2 in a cell four times as large, and by 0.2 with 60% more starts, which moved a mean of six sites by 0.1. Most hardly moved, and a few by 1 eV or more. Those starts moved HSE06's vertical levels by 0.4 eV, and formation energies in both HSE06 and r²SCAN by 0.2, apart from two sites in Si₃N₄. Where we compared them, HSE06's gaps of such cells lay from about 1.5 eV under measured ones (SiO₂ and AlN) to about 1 over (Nb₂O₅), so whether a level near an edge is in a real film's gap isn't settled.", "check_against_measurements": "In HSE06, eleven vertical levels in amorphous oxides were 0.9 eV from measured absorption, photoemission and detrapping energies (root mean square), which misses our bar of 0.6, though an absorption also has the attraction that these leave out. The error in a change was 1.2 eV, against 2.1 for predicting none. HSE06's thermodynamic levels in two silicate glasses failed against redox potentials in melts: under 80% of pairs were in order, and changes were worse than predicting none. A melt compensates each charge and these cells don't, and the errors follow the defect's charge, by about 1 eV for each unit.", "definitions": "A level is the Fermi level at which two relaxed charges are equal in energy, whatever barrier lies between them. A vertical level keeps the atoms of its first charge, and has no attraction between electron and hole. Each method's edges are its own highest filled and lowest empty levels of the same cell with nothing added. They can be tail states, and they and the film's own traps can lie on the miscoordinated atoms that a fast quench leaves. U is the level at which a charge gains an electron less that at which it loses one. It is given only at sites where every carrier is on or beside the defect, and the spin on the Si changes in both steps with no bond between anions made or broken, so its mean needn't be the difference of the mean levels. A carrier counts as spread if under about half of it lies in a sphere of 15 atoms' volume. So small a cell can't hold a shallow, hydrogen-like state. A state with no unpaired electron is spin-restricted. Each method has its own state of each charge, which is the lowest that it found, except that one with a spread carrier has to be 0.7 eV lower to count, and one with a carrier trapped elsewhere 0.5 eV. Charges that weren't tried can be lower, as the film itself can trap further carriers. A bond is any contact within 0.45 Å of the covalent radii's sum that no third atom bridges at over 80°. Formation energies have the Fermi level at the method's own valence edge, and exchange atoms with Si and grey Sn. They leave out what the glass itself gained, where undoing the defect shows a gain. If the Si held all the change, its formal valence would be the charge plus 4. An atom's spin or share is that in its Voronoi cell.", "charges_tried": ["+1", "0", "−1", "−2"], "site": "4 of 6", "place_angstrom": [0.64, 2.56, 8.49], "bonds_of_the_Sn_that_was_there_in_r2scan": "O at 1.98, O at 1.99, O at 2.01, O at 2.02, O at 2.09, O at 2.20 Å", "the_host_cells_atoms_by_number_of_bonds_in_r2scan": {"O": {"2": 5, "3": 63, "4": 2}, "Sn": {"5": 5, "6": 28, "7": 2}}, "structure_before_relaxing_made_from_the_r2scan_host": {"lattice_angstrom": [[11.402, 0.117, -0.238], [0.113, 10.797, -0.205], [-0.235, -0.208, 10.659]], "positions_angstrom": {"O1": [2.22, 2.74, 1.47], "O2": [10.14, 9.42, 7.21], "O3": [3.36, 10.48, 5.67], "O4": [4.82, 5.14, 2.69], "O5": [4.59, 1.64, 4.82], "O6": [10.45, 1.57, 7.45], "O7": [7.07, 0.49, 0.12], "O8": [5.17, 8.5, 3.96], "O9": [1.44, 6.41, 10.57], "O10": [8.91, 8.32, 10.08], "O11": [3.49, 7.62, 2.02], "O12": [1.9, 9.0, 4.28], "O13": [7.4, 3.14, 1.18], "O14": [3.77, 1.87, 7.65], "O15": [5.37, 4.97, 5.31], "O16": [0.15, 0.41, 1.94], "O17": [3.04, 10.52, -0.05], "O18": [6.83, 8.38, 1.45], "O19": [1.16, 1.47, 4.65], "O20": [9.75, 6.86, 6.24], "O21": [1.24, 2.93, 6.63], "O22": [5.2, -0.11, 2.29], "O23": [4.04, 1.62, 10.19], "O24": [9.22, 9.83, 1.95], "O25": [0.78, 7.86, 6.42], "O26": [7.32, 1.51, 8.49], "O27": [4.08, 4.76, 0.13], "O28": [5.25, 10.15, 8.38], "O29": [9.71, 6.1, 0.91], "O30": [0.21, 1.46, 10.11], "O31": [10.88, 10.2, 4.36], "O32": [9.63, 2.24, 1.26], "O33": [7.23, 6.4, 6.62], "O34": [8.12, 0.89, 6.21], "O35": [3.98, 7.84, 10.3], "O36": [1.44, 0.55, 8.09], "O37": [11.1, 7.4, 3.46], "O38": [4.69, 7.66, 6.62], "O39": [7.44, 8.8, 7.42], "O40": [0.36, 9.16, 9.96], "O41": [5.99, 3.77, 9.64], "O42": [0.21, 4.2, 0.44], "O43": [2.89, 9.01, 8.07], "O44": [4.55, 4.91, 7.85], "O45": [6.12, 10.11, 5.53], "O46": [9.46, 0.08, 9.95], "O47": [8.53, 8.98, 4.76], "O48": [6.99, 6.7, 4.02], "O49": [4.88, 2.65, 2.16], "O50": [3.11, 3.71, 5.02], "O51": [2.17, 5.82, 7.39], "O52": [9.02, 3.25, 9.31], "O53": [7.16, 3.84, 6.95], "O54": [2.89, 0.24, 3.04], "O55": [7.54, 0.88, 3.23], "O56": [1.36, 5.55, 2.45], "O57": [0.16, 5.04, 5.16], "O58": [2.07, 3.61, 9.36], "O59": [10.77, 6.77, 8.64], "O60": [11.27, 3.57, 2.83], "O61": [9.79, 1.86, 4.08], "O62": [2.92, 6.83, 4.86], "O63": [10.98, 4.37, 7.98], "O64": [6.67, 5.95, 1.2], "O65": [8.96, 4.8, 3.41], "O66": [6.96, 3.39, 4.07], "O67": [8.33, 5.88, 9.1], "O68": [6.23, 6.97, 9.26], "O69": [9.41, 3.76, 5.83], "O70": [1.0, 8.77, 1.81], "Sn71": [8.86, 0.12, 4.51], "Sn72": [2.14, 4.84, 0.61], "Sn73": [2.79, 1.8, 5.85], "Sn74": [1.85, 7.33, 3.16], "Sn75": [6.54, 5.22, 8.24], "Sn76": [3.58, 5.39, 6.1], "Sn77": [9.15, 7.83, 8.05], "Sn78": [2.14, 8.26, 10.86], "Sn79": [5.74, 4.19, 1.05], "Sn80": [10.49, 8.4, 5.16], "Sn81": [8.48, 2.84, 2.86], "Sn82": [4.77, 8.16, 8.59], "Sn83": [5.46, 7.08, 2.52], "Sn84": [7.95, 7.13, 0.25], "Sn85": [10.74, 5.54, 2.77], "Sn86": [0.23, 2.34, 1.35], "Sn87": [2.69, 8.52, 6.11], "Sn88": [0.23, 5.89, 7.07], "Sn89": [6.62, 8.07, 5.49], "Sn90": [11.21, 3.16, 4.88], "Sn91": [10.58, 9.77, 0.51], "Sn92": [3.67, 1.19, 1.41], "Sn93": [4.03, 3.37, 9.06], "Sn94": [10.11, 5.09, 9.69], "Sn95": [1.11, 10.56, 3.38], "Sn96": [3.26, 0.17, 8.91], "Sn97": [7.62, 4.99, 5.15], "Sn98": [8.7, 2.59, 7.31], "Sn99": [7.24, 10.33, 1.57], "Sn100": [11.01, -0.07, 8.61], "Sn101": [4.91, 3.5, 4.0], "Sn102": [6.89, 10.73, 7.26], "Sn103": [8.13, 1.72, 10.36], "Sn104": [4.68, 10.48, 4.02], "Si105": [0.64, 2.56, 8.49]}}, "gap_in_hse06_ev": 2.2, "gap_in_r2scan_ev": 1.12, "levels": [{"charges": "+1/0", "above_valence_edge_in_hse06_ev": 0.53, "below_conduction_edge_in_hse06_ev": 1.67, "above_valence_edge_in_r2scan_ev": -0.13, "notes_on_hse06": ["Here the spin changes on the atoms beside the Si, and hardly on the Si itself."]}, {"charges": "0/−1", "above_valence_edge_in_hse06_ev": null, "below_conduction_edge_in_hse06_ev": null, "notes_on_hse06": ["Here there is no value, as a carrier is spread over the cell at charge −1."]}, {"charges": "−1/−2", "above_valence_edge_in_hse06_ev": null, "below_conduction_edge_in_hse06_ev": null, "notes_on_hse06": ["Here there is no value, as a carrier is spread over the cell at charge −1 and −2."]}], "vertical_levels": [{"from_charge": "+1", "to_charge": "0", "above_valence_edge_in_hse06_ev": 2.0, "below_conduction_edge_in_hse06_ev": 0.2}], "states_in_hse06": [{"charge": "+1", "unpaired_electrons": 1, "carriers": "on or beside the defect", "lowest_of_the_charges_tried_at_fermi_levels": "below 0.53 eV", "formation_energy_in_r2scan_ev": -3.14, "correction_included_in_hse06_ev": -0.03, "bonds_of_the_added_Si": "O at 1.70, O at 1.72, O at 1.74, O at 1.81, O at 1.83, O at 2.02 Å", "atoms_with_most_spin": [{"atom": "O30", "spin": 0.77, "from_the_added_atom_angstrom": 1.8, "bonds": "Si at 1.83, Sn at 2.15, Sn at 2.48 Å"}, {"atom": "O58", "spin": 0.1, "from_the_added_atom_angstrom": 1.7, "bonds": "Si at 1.72, Sn at 2.05, Sn at 2.41 Å"}], "other_minima": [{"uncorrected_energy_over_this_in_hse06_ev": -0.5, "unpaired_electrons": 1, "carriers": "some trapped elsewhere in the film"}, {"uncorrected_energy_over_this_in_hse06_ev": 0.16, "unpaired_electrons": 1}], "unpaired_electrons_tried_in_either_method": [1], "starts": {"HSE06": 4, "r²SCAN": 15}, "largest_force_ev_per_angstrom": 0.027, "relaxed_positions_of_atoms_that_moved_over_0.15_angstrom": {"O6": [10.58, 1.72, 7.61], "O7": [7.22, 0.41, 0.12], "O21": [1.19, 2.78, 6.81], "O27": [3.95, 4.65, 0.08], "O30": [0.15, 1.88, 10.02], "O36": [1.4, 0.71, 8.28], "O42": [0.08, 4.31, 0.65], "O46": [9.69, 0.27, 10.0], "O57": [0.3, 5.0, 5.37], "O58": [1.91, 3.27, 9.27], "O63": [11.15, 4.2, 8.11], "Sn85": [10.68, 5.52, 2.54]}}, {"charge": "0", "unpaired_electrons": 0, "lowest_of_the_charges_tried_at_fermi_levels": "above 0.53 eV", "formation_energy_in_r2scan_ev": -3.27, "bonds_of_the_added_Si": "O at 1.73, O at 1.74, O at 1.76, O at 1.77, O at 1.90, O at 2.01 Å", "unpaired_electrons_tried_in_either_method": [0], "starts": {"HSE06": 1, "r²SCAN": 7}, "largest_force_ev_per_angstrom": 0.038, "relaxed_positions_of_atoms_that_moved_over_0.15_angstrom": {"O2": [10.19, 9.55, 7.3], "O6": [10.58, 1.76, 7.48], "O21": [1.22, 2.85, 6.86], "O30": [0.09, 1.81, 9.96], "O36": [1.44, 0.75, 8.26], "O37": [11.11, 7.24, 3.39], "O42": [0.08, 4.31, 0.63], "O46": [9.54, 0.17, 10.04], "O51": [2.24, 5.99, 7.44], "O57": [0.3, 5.0, 5.38], "O58": [1.96, 3.39, 9.28], "O63": [11.15, 4.22, 8.14], "Sn77": [9.26, 7.94, 8.03], "Sn80": [10.5, 8.28, 5.01], "Sn85": [10.73, 5.46, 2.49], "Sn100": [11.03, 0.09, 8.66]}}, {"charge": "−1", "unpaired_electrons": 1, "carriers": "some spread over the cell", "bonds_of_the_added_Si": "O at 1.73, O at 1.74, O at 1.76, O at 1.77, O at 1.89, O at 2.01 Å", "atoms_with_most_spin": [{"atom": "Sn97", "spin": 0.02, "from_the_added_atom_angstrom": 5.9, "bonds": "O at 2.03, O at 2.05, O at 2.14, O at 2.20, O at 2.25, O at 2.27, O at 2.29 Å"}], "unpaired_electrons_tried_in_either_method": [1], "starts": {"HSE06": 2, "r²SCAN": 8}, "largest_force_ev_per_angstrom": 0.013, "relaxed_positions_of_atoms_that_moved_over_0.15_angstrom": {"O6": [10.59, 1.74, 7.48], "O21": [1.22, 2.84, 6.85], "O30": [0.09, 1.8, 9.96], "O36": [1.45, 0.75, 8.25], "O37": [11.1, 7.25, 3.41], "O42": [0.09, 4.31, 0.62], "O57": [0.29, 5.0, 5.36], "O58": [1.96, 3.38, 9.28], "O63": [11.15, 4.21, 8.13], "Sn80": [10.5, 8.3, 5.05], "Sn85": [10.72, 5.47, 2.52], "Sn100": [11.04, 0.08, 8.65]}}, {"charge": "−2", "unpaired_electrons": 0, "carriers": "some spread over the cell", "bonds_of_the_added_Si": "O at 1.73, O at 1.74, O at 1.76, O at 1.77, O at 1.90, O at 2.00 Å", "other_minima": [{"uncorrected_energy_over_this_in_hse06_ev": 0.81, "unpaired_electrons": 2}], "unpaired_electrons_tried_in_either_method": [0, 2], "starts": {"HSE06": 2, "r²SCAN": 18}, "largest_force_ev_per_angstrom": 0.042, "relaxed_positions_of_atoms_that_moved_over_0.15_angstrom": {"O6": [10.6, 1.74, 7.48], "O21": [1.23, 2.84, 6.86], "O30": [0.1, 1.8, 9.96], "O36": [1.46, 0.75, 8.25], "O42": [0.1, 4.31, 0.62], "O57": [0.3, 4.99, 5.35], "O58": [1.97, 3.37, 9.28], "O63": [11.16, 4.2, 8.13], "Sn85": [10.73, 5.47, 2.53]}}]}